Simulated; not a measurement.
{"material": "amorphous Zr₄₆Sc₂₂Hf₁₈Al₁₄ oxide", "family": "amorphous high-κ oxides", "design": {"base": "Zr", "second": "Al", "second_percent": 14, "third": "Hf", "third_percent": 18, "fourth": "Sc", "fourth_percent": 22, "nitrogen": 0}, "nominal_atomic_percent": {"Al": 4.96, "Hf": 6.38, "O": 64.54, "Sc": 7.8, "Zr": 16.31}, "method": "The learned potential PET-MAD-S 1.6 cooled 6 melts of about 98 atoms (starting temperature 3700 to 4100 K) at 82 to 91 K/ps, with its pressure corrected to DFT's, to 45% of their starting temperature, and then to 300 K in a few ps. r²SCAN+rVV10 then relaxed each glass's atoms and volume at 0 K. Springs kept the hot anions from pairing. So fast a quench leaves more disorder than a real glass has, and the composition may really crystallise or unmix. VASP then calculated the cells in r²SCAN+rVV10 at one k-point, without spin. A learned potential proposes how the ions follow a strain or a field, and directions in which it slides are pinned. That can leave one cell's modulus a fifth too high. The moduli are Voigt's averages, an upper bound. Neighbours are counted within 1.32 times the cation's usual distance to its three nearest anions, and their means are over the cations. The mean bond length averages each kind of bond's median. The formation energy is from the elements' crystals and molecules, with no correction. The electrons' responses are plain r²SCAN's. The spectrum is of independent electrons on a finer mesh, with the empty bands raised by HSE06's shift. Tauc's line is fitted where α is 30,000 to 200,000 per cm, and no gap is given where it ends well below the cells' lowest transitions. The index is at 633 nm, from ε∞ in a finite field, with that spectrum's dispersion.", "check_against_measurements": {"summary": "Against measurements on dense films and bulk glasses of oxides and oxynitrides, this method's mean error, and its root-mean-square error in a change, were: density 1% low and 5% (45 cases); Young's modulus 18% low and 21% (29 cases); index 1% high and 3% (34 cases); dielectric constant κ 3% low and 37% (76 cases); Tauc gap 13% low and 23% (31 cases, and 1 with no value). Over amorphous materials of all sorts, they were 1% high and 2% for 50 bond lengths, and 1% high and 13% for 53 coordination numbers. No formation energy or thermal conductivity was compared.", "properties": {"density": {"bar": "met", "least_change_taken_as_resolved": "12%"}, "Young's modulus": {"bar": "missed, with an error in a change of 21% (23% among films), against a bar of 11% and 64% for predicting no change", "least_change_taken_as_resolved": "26%"}, "refractive index": {"bar": "missed, with an error in a change of 4.1% among films, against a bar of 3.5% and 19% for predicting no change", "least_change_taken_as_resolved": "7%"}, "dielectric constant κ": {"bar": "missed, with an error in a change of 37% (45% among films), against a bar of 15% and 90% for predicting no change", "least_change_taken_as_resolved": "57%"}, "Tauc gap": {"bar": "missed, with an error in a change of 23%, against a bar of 9% and 39% for predicting no change", "least_change_taken_as_resolved": "26%"}, "mean bond length": {"bar": "missed, with an error in a change of 2.7% among films, against a bar of 2% and 22% for predicting no change", "least_change_taken_as_resolved": "4%"}, "mean coordination number": {"bar": "missed, with an error in a change of 13% (15% among films), against a bar of 10% and 69% for predicting no change", "least_change_taken_as_resolved": "17%"}}}, "known_limit": "In the comparison with measurements, five of nine films with much La or Zr had a calculated κ of 1.6 to 1.8 times the measured one, though two of LaLuO₃ had a third too little. So a rise in κ that comes from adding either may not be real.", "density_g_per_cm3": {"mean": 5.658, "standard_error": 0.053, "cells": 6}, "youngs_modulus_gpa": {"mean": 146.194, "standard_error": 5.4, "cells": 6}, "refractive_index": {"mean": 2.093, "standard_error": 0.006, "cells": 4}, "static_dielectric_constant": {"mean": 19.882, "standard_error": 0.418, "cells": 4}, "tauc_gap_ev": {"mean": 5.252, "standard_error": 0.042, "cells": 4}, "mean_coordination": {"mean": 6.082, "standard_error": 0.046, "cells": 6}, "mean_bond_length_angstrom": {"mean": 2.083, "standard_error": 0.006, "cells": 6}, "formation_energy_ev_per_atom": {"mean": -3.648, "standard_error": 0.004, "cells": 6}, "neighbours": {"Al": {"O": {"number": 4.552, "median_distance_angstrom": 1.8}}, "Hf": {"O": {"number": 6.237, "median_distance_angstrom": 2.091}}, "O": {"Al": {"number": 0.348, "median_distance_angstrom": 1.8}, "Hf": {"number": 0.625, "median_distance_angstrom": 2.091}, "Sc": {"number": 0.726, "median_distance_angstrom": 2.12}, "Zr": {"number": 1.639, "median_distance_angstrom": 2.124}}, "Sc": {"O": {"number": 6.111, "median_distance_angstrom": 2.12}}, "Zr": {"O": {"number": 6.469, "median_distance_angstrom": 2.124}}}, "spectrum": {"note": "Near and below the gap it includes the defect states that so fast a quench leaves.", "photon_energy_ev": [4.3, 4.8, 5.3, 5.8, 6.3, 6.8, 7.3, 7.8, 8.3], "epsilon_2": [0.0, 0.0, 0.055, 0.46, 1.597, 3.221, 4.583, 5.315, 5.504]}, "notes_on_the_results": {"remarks": ["HSE06's highest filled and lowest empty levels at Γ, which may be a defect's, lie 5.11, 4.90, 5.44, 5.12 eV apart in the cells. It puts the six levels on each side of the gap 1.17 eV further apart, on average, than r²SCAN does.", "Tauc's line is fitted to the cells' mean r²SCAN spectrum of independent electrons, raised by that much, where α is 30,000 to 200,000 cm⁻¹. α first reaches 10,000 cm⁻¹ at 5.40 eV and 100,000 cm⁻¹ at 6.05 eV.", "The cells' own indices are 2.099, 2.104, 2.078, 2.091, and those cells' mean density is 5.662 g/cm³."]}, "run_times": ["melt and quench on the learned potential PET-MAD-S 1.6 (with VASP's single points, to correct its pressure), 6 runs (96 to 101 atoms): 3,001 to 7,954 s each on 4 vCPUs (AMD EPYC, Intel Xeon).", "r²SCAN+rVV10 relaxation in VASP, 6 runs (96 to 101 atoms): 304 to 2,098 s each on 16 vCPUs (AMD EPYC, Intel Xeon).", "r²SCAN response to a field in VASP, 4 runs (96 to 101 atoms): 1,103 to 2,402 s each on 16 vCPUs (AMD EPYC).", "r²SCAN+rVV10 force constants in VASP, 4 runs (96 to 101 atoms): 690 to 1,096 s each on 16 vCPUs (AMD EPYC, Intel Xeon).", "r²SCAN+rVV10 elastic constants in VASP, 6 runs (96 to 101 atoms): 763 to 1,157 s each on 16 vCPUs (AMD EPYC).", "HSE06 levels in VASP, 4 runs (96 to 101 atoms): 127 to 237 s each on 16 vCPUs (AMD EPYC).", "r²SCAN optical spectrum in VASP, 4 runs (96 to 101 atoms): 633 to 1,221 s each on 16 vCPUs (AMD EPYC, Intel Xeon)."]}